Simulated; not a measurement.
{"formula": "NdRh2P2", "space_group": "P4/nmm", "property": "surface energy and work function", "of": {"face": "(1 0 0)", "termination": "NdRh2P2, with NdRh2P2 at 2.08 Å beneath it as cut"}, "method": {"name": "r²SCAN on a slab", "program": "our DFT code", "known_error": "In our r²SCAN tests, work functions were 0.2 eV too low on average and up to 0.7 (37 faces of 16 crystals), and five elements' mean surface energies within 21% of measurement; compounds' are untested."}, "notes": ["The surface stress is rough: in our test on one face of a metal, it went from 0.8 to 1.9 N/m with the mesh and the thickness.", "The cut breaks 15.1 Nd–P (3.11 to 3.16 Å), 15.1 Nd–Rh (3.19 to 3.22 Å), 10.1 Rh–P (2.33 to 2.46 Å) and 5.0 Rh–Rh (2.94 Å) bonds per nm², for the two new faces together.", "The slab is bare and stoichiometric. A learned potential (PET-OMat) chose its cut and starting positions, from which r²SCAN relaxed it. A reconstruction may have been missed, and no other thickness was tried.", "The remaining notes are on the crystal's structure and ground state.", "Nd is calculated as trivalent, with its 4f electrons held in the core, so their moment and levels are left out. Its PAW file is pslibrary's, regenerated with an added f projector that was set by agreement with VASP."], "caution": "The crystal's structure or ground state is in some doubt; see the notes after the results.", "structure": {"origin_choice": 2, "cell": {"a": 4.158, "c": 9.539}, "sites": [["Nd", "2c", 0.25, 0.25, 0.2582], ["Rh", "2a", 0.75, 0.25, 0], ["Rh", "2c", 0.25, 0.25, 0.6108], ["P", "2b", 0.75, 0.25, 0.5], ["P", "2c", 0.25, 0.25, 0.862]], "relaxed_in": "r²SCAN", "starting_structure": "a calculated one from the Materials Project", "slab": {"atoms": 30, "thickness_A": 12.5, "surface_cell": {"a": 4.16, "b": 9.54, "gamma": 90.0}}}, "values": {"surface_energy_J_per_m2": 1.12, "work_function_eV": 4.02, "tensile_surface_stress_averaged_over_directions_N_per_m": 2.6, "outer_atoms_move_out_from_slab_middle_A": {"Nd": -0.05, "Rh": {"least": -0.42, "greatest": 0.13}, "P": {"least": -0.09, "greatest": 0.32}}}, "ground_state": {"method": "r²SCAN", "program": "our DFT code", "energy_above_hull_meV_per_atom": 8, "magnetic_order_without_4f_moments": "none"}, "notes_on_the_results": {"notes": ["The remaining notes are on the crystal's structure and ground state.", "Learned potentials relaxed some other structures of this formula and put them higher, and DFT didn't calculate them, so one may still be lower."]}, "run_times": {"this_property": ["The learned potential PET-OMat, first guess at the structure, which DFT may not use (10 atoms): 11 s on 4 vCPUs (AMD EPYC).", "The learned potential PET-OMat, screening and relaxations of candidate slabs, 3 runs (at most 112 atoms): from 45 s (1 face) to 4.5 min (13 faces) on 16 vCPUs (AMD EPYC), summing to 6.1 min.", "Our DFT code, r²SCAN relaxation in a fixed cell, 5 runs (cell with vacuum): from 21 s (20 atoms, 81 k-points, 4 steps) to 45 s (40 atoms, 49 k-points, 6 steps) on 16 vCPUs (AMD EPYC), summing to 3.1 min.", "Our DFT code, r²SCAN single point, 9 runs: from 9 s (10 atoms, 1,183 k-points) to 53 s (40 atoms, 100 k-points, cell with vacuum) on 16 vCPUs (AMD EPYC), summing to 4.5 min.", "Together these used 3.7 vCPU-hours.", "These runs were for 5 cuts of its faces together."]}}